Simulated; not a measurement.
{"formula": "MnPt2Sn4", "space_group": "R-3m", "property": "orbital make-up of the electronic states", "method": {"name": "r²SCAN, with Löwdin's projections of the states", "program": "our DFT code", "known_error": "In our tests on 61 crystals, our DFT code and VASP agreed within 0.05 eV on a centre and 1 point on a share nine times in ten, but another choice of orbitals often changes a share by 10 to 60% of itself, and typically moves a centre by 0.1 eV, or by 0.3 for an early metal's d and 0.7 for a metal's p."}, "notes": ["Our DFT code projects the states on free atoms' orbitals, made orthogonal by Löwdin's method, and our own script averages over energy, so counts and shares are approximate.", "A shell's centre is the mean energy of the middle 80% of its filled states, over all its element's atoms, and its marks are the means around their 10% and 90% points. Its count includes its share of the bonds, so a formally empty shell has one too.", "Energies are from the Fermi level, and states are counted down to −12 eV, or −17 for Sn 5s and Sn 5p. A shell may have gaps between its marks, so its centre is a mean and needn't be a level. Weight in a distant band can pull a mark far out, and the centre too.", "Densities of states are of both spins, and are converged to about 5%, except beside narrow peaks and in dips. Those at the Fermi level are averaged over about 0.1 eV, so beside a steep edge they take in its tail.", "The rest of the states lies in shells that aren't named, such as most elements' outer s, or in no orbital, as between the atoms. Most metals' empty p shells aren't projected on, so their neighbours' counts and shares take in part of that weight.", "These states are calculated without spin–orbit coupling, which would split Pt 5d and Sn 5p.", "The remaining notes are on the crystal's structure and ground state.", "r²SCAN puts grey tin, the reference for Sn, about 0.1 eV per atom too far below white tin, the metal (against the real difference in Mehl et al., arXiv:2010.07168). So a metal's formation energy can be about 0.1 eV too high for each Sn atom, as our fit to measured intermetallics also finds, with a wide scatter. That changes its energy above the hull only where elemental Sn is a competing phase.", "r²SCAN can give a metal moments that are too large, or that the real one lacks, and can choose the wrong order."], "structure": {"cell": {"a": 4.37, "c": 27.448}, "sites": [["Mn", "3a", 0, 0, 0], ["Pt", "6c", 0, 0, 0.0965], ["Sn", "6c", 0, 0, 0.2011], ["Sn", "6c", 0, 0, 0.3851]], "relaxed_in": "r²SCAN", "starting_structure": "a calculated one from the Alexandria database"}, "values": {"filled_shells": {"Mn 3d": {"electrons_per_atom": 5.5, "centre_eV": -3.38, "lower_mark_eV": -4.8, "upper_mark_eV": -1.5}, "Pt 5d": {"electrons_per_atom": 9.0, "centre_eV": -4.08, "lower_mark_eV": -5.8, "upper_mark_eV": -2.3}, "Sn 5s": {"electrons_per_atom": 1.5, "centre_eV": -7.59, "lower_mark_eV": -10.3, "upper_mark_eV": -2.3}, "Sn 5p": {"electrons_per_atom": 2.6, "centre_eV": -3.56, "lower_mark_eV": -7.7, "upper_mark_eV": -0.8}}, "states_at_the_fermi_level_per_eV_per_atom": 0.23, "mean_states_per_eV_per_atom_in_ranges_from_the_fermi_level": {"−1.5 to 0 eV": 0.43, "−0.3 to 0 eV": 0.26, "0 to 0.3 eV": 0.26, "0 to 1.5 eV": 0.43}, "shares_at_the_fermi_level_percent": {"Sn 5p": 55, "Pt 5d": 14, "Mn 3d": 12, "Sn 5s": 10, "the rest": 9}, "states_at_the_fermi_level_per_eV_per_atom_of_its_element": {"Mn 3d": 0.19, "Pt 5d": 0.11, "Sn 5s": 0.043, "Sn 5p": 0.22}}, "ground_state": {"method": "r²SCAN", "program": "our DFT code", "energy_above_hull_meV_per_atom": 3, "magnetic_order": "antiferromagnetic"}, "notes_on_the_results": {"notes": ["Within 1.5 eV of the Fermi level the density of states, per eV and atom and averaged over about 0.1 eV, is highest (0.63) at +1.05 eV. Within 1.5 eV of the Fermi level it is lowest (0.23) at the Fermi level."]}, "run_times": {"this_property": ["Our DFT code, r²SCAN single point with density of states (14 atoms, 10×10×10 k-mesh, 17×17×17 k-mesh for the density of states, spin-polarised): 11 min on 16 vCPUs (AMD EPYC)."]}}